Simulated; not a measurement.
{"formula": "ScMgCu", "space_group": "P-62m", "property": "electric field gradients and quadrupole couplings", "method": {"name": "r²SCAN", "program": "dft", "known_error": "In our tests on 74 crystals, 83 quadrupole couplings of various elements lay typically 10% from the measured ones, and within 25% four times in five, though small ones can be far off."}, "notes": ["The gradients are for atoms at rest. Vzz is the tensor's principal value of largest size. A coupling is the size of eQVzz/h, for the isotope's tabulated quadrupole moment Q (Stone, IAEA, INDC(NDS)-0833, 2021). A site's number counts its element's sites in the structure's order."], "caution": "Some of these results are doubtful; see the notes after them.", "structure": {"cell": {"a": 7.192, "c": 3.736}, "sites": [["Sc", "3f", 0.4116, 0, 0], ["Mg", "3g", 0.7487, 0, 0.5], ["Cu", "1a", 0, 0, 0], ["Cu", "2d", "1/3", "2/3", 0.5]], "relaxed_in": "r²SCAN", "starting_structure": "a calculated one from the Open Quantum Materials Database"}, "values": {"sites": {"Sc": {"Vzz_1e21_V_per_m2": 1.49, "asymmetry": 0.12, "isotope": "45Sc", "quadrupole_coupling_size_MHz": 7.93, "highest_NQR_line_MHz": 1.7}, "Mg": {"Vzz_1e21_V_per_m2": 0.32, "asymmetry": 0.64, "isotope": "25Mg", "quadrupole_coupling_size_MHz": 1.55, "highest_NQR_line_MHz": 0.436}, "Cu1": {"Vzz_1e21_V_per_m2": 1.07, "asymmetry": 0.0, "Vzz_axis": "along c", "isotope": "63Cu", "quadrupole_coupling_size_MHz": 5.7, "highest_NQR_line_MHz": 2.85}, "Cu2": {"Vzz_1e21_V_per_m2": 2.1, "asymmetry": 0.0, "Vzz_axis": "along c", "isotope": "63Cu", "quadrupole_coupling_size_MHz": 11.2, "highest_NQR_line_MHz": 5.58}}}, "ground_state": {"method": "r²SCAN", "program": "dft", "energy_above_hull_meV_per_atom": 42, "magnetic_order": "none"}, "notes_on_the_results": {"notes": ["By Löwdin's projections, Cu1's d orbitals hold 9.82 electrons, and dxy + dx²−y² − (dxz + dyz)/2 − dz² is −0.03, with z along the axis of Vzz; Cu2's d orbitals hold 9.73 electrons, and dxy + dx²−y² − (dxz + dyz)/2 − dz² is +0.01, with z along the axis of Vzz. These counts move charge from anions to cations, so they compare only between sites with like neighbours, and to about 0.03 electron. A positive imbalance makes Vzz more positive, but uneven p orbitals, which aren't counted, often outweigh it.", "At Sc and Mg, a coarser mesh of k-points may change the gradient by up to a quarter, or by 0.04 × 10²¹ V/m² where it is small."]}, "run_times": {"this_property": ["r²SCAN single point with electric field gradients (9 atoms, 3,168 k-points): 23 s on 16 vCPUs (AMD EPYC).", "r²SCAN single point with electric field gradients (9 atoms, 1,377 k-points): 41 s on 4 vCPUs (AMD EPYC).", "r²SCAN single point (9 atoms, 637 k-points): 28 s on 4 vCPUs (AMD EPYC).", "Together these used 11 vCPU-minutes."]}}